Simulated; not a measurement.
{"formula": "MnCoRhAl", "space_group": "F-43m", "property": "orbital make-up of the electronic states", "method": {"name": "r²SCAN, with Löwdin's projections of the states", "program": "our DFT code", "known_error": "In our tests on 61 crystals, our DFT code and VASP agreed within 0.05 eV on a centre and 1 point on a share nine times in ten, but another choice of orbitals often changes a share by 10 to 60% of itself, and typically moves a centre by 0.1 eV, or by 0.3 for an early metal's d and 0.7 for a metal's p."}, "notes": ["Our DFT code projects the states on free atoms' orbitals, made orthogonal by Löwdin's method, and our own script averages over energy, so counts and shares are approximate.", "A shell's centre is the mean energy of the middle 80% of its filled states, over all its element's atoms, and its marks are the means around their 10% and 90% points. Its count includes its share of the bonds, so a formally empty shell has one too.", "Energies are from the Fermi level, and states are counted down to −12 eV, or −17 for Al 3p. A shell may have gaps between its marks, so its centre is a mean and needn't be a level. Weight in a distant band can pull a mark far out, and the centre too.", "Densities of states are of both spins, and are converged to about 5%, except beside narrow peaks and in dips. Those at the Fermi level are averaged over about 0.1 eV, so beside a steep edge they take in its tail.", "The rest of the states lies in shells that aren't named, such as most elements' outer s, or in no orbital, as between the atoms. Most metals' empty p shells aren't projected on, so their neighbours' counts and shares take in part of that weight.", "The remaining notes are on the crystal's structure and ground state.", "r²SCAN puts the magnetic metals Cr, Fe and Co too low in energy beside many of their compounds, so one that has been made can seem unstable, most of all where that element is among its competing phases.", "r²SCAN can give a metal moments that are too large, or that the real one lacks, and can choose the wrong order."], "caution": "The crystal's structure or ground state is in some doubt; see the notes after the results.", "structure": {"cell": {"a": 5.913}, "sites": [["Mn", "4a", 0, 0, 0], ["Co", "4c", 0.25, 0.25, 0.25], ["Rh", "4d", 0.75, 0.75, 0.75], ["Al", "4b", 0.5, 0.5, 0.5]], "relaxed_in": "r²SCAN", "starting_structure": "a calculated one from the Open Quantum Materials Database"}, "values": {"filled_shells": {"Mn 3d": {"electrons_per_atom": 5.6, "centre_eV": -2.9, "lower_mark_eV": -4.9, "upper_mark_eV": -1.1}, "Co 3d": {"electrons_per_atom": 7.9, "centre_eV": -2.14, "lower_mark_eV": -4.2, "upper_mark_eV": -1.0}, "Rh 4d": {"electrons_per_atom": 8.5, "centre_eV": -3.23, "lower_mark_eV": -5.1, "upper_mark_eV": -1.4}, "Al 3p": {"electrons_per_atom": 2.5, "centre_eV": -3.77, "lower_mark_eV": -6.3, "upper_mark_eV": -1.0}}, "states_at_the_fermi_level_per_eV_per_atom": 0.32, "mean_states_per_eV_per_atom_in_ranges_from_the_fermi_level": {"−1.5 to 0 eV": 0.85, "−0.3 to 0 eV": 0.35, "0 to 0.3 eV": 0.35, "0 to 1.5 eV": 0.46}, "shares_at_the_fermi_level_percent": {"Co 3d": 29, "Mn 3d": 23, "Rh 4d": 22, "Al 3p": 15, "the rest": 12}, "states_at_the_fermi_level_per_eV_per_atom_of_its_element": {"Mn 3d": 0.29, "Co 3d": 0.37, "Rh 4d": 0.28, "Al 3p": 0.19}}, "ground_state": {"method": "r²SCAN", "program": "our DFT code", "energy_above_hull_meV_per_atom": 104, "magnetic_order": "antiferromagnetic", "kind_of_order_is_decided_in_this_method": false}, "notes_on_the_results": {"notes": ["Within 1.5 eV of the Fermi level the density of states, per eV and atom and averaged over about 0.1 eV, is highest (1.75) at −1.20 eV. Within 1.5 eV of the Fermi level it is lowest (0.24) at +1.40 eV.", "The remaining notes are on the crystal's structure and ground state.", "The magnetic order is undecided, since the lowest states are too close to rank with confidence.", "In its magnetic order, a distortion strains the crystal by up to 0.4% and shifts atoms by up to 0.03 Å, which is averaged out in the structure that is given."]}, "run_times": {"this_property": ["Our DFT code, r²SCAN single point with density of states (8 atoms, 10×10×10 k-mesh, 18×18×18 k-mesh for the density of states, spin-polarised): 91 s on 16 vCPUs (AMD EPYC)."]}}